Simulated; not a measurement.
{"formula": "Sn(PF6)F", "space_group": "P1", "property": "point defect", "of": {"defect": "interstitial Cu"}, "method": {"name": "r²SCAN+rVV10 supercell at one k-point, searched from several starting structures in PBEsol, relaxed in VASP, given its energies by single points in our DFT code, corrected for its size, and set against HSE06's band edges", "program": "VASP 6.6.1 for the supercells' structures, with our DFT code for their energies, our DFT code for the band edges and the permittivity, and pydefect 0.10.1 for the correction", "known_error": "Twenty-nine levels of Ti to Cu, nearly all in tetrahedral semiconductors, were 0.2 eV from measured ones on average, but both in gaps of over 3.5 eV were 0.8 too high; formation energies were 0.5 eV off for Schottky and Frenkel pairs, nearly all in halides, and a like calculation of neutral oxygen vacancies was 0.8 eV off. All those tests but the oxygen vacancies' had VASP's energies for the supercells, and not our DFT code's. The cells weren't relaxed again in our DFT code, which would usually change the energies only slightly. A capture's relaxation and emission peak are more sensitive to that."}, "notes": ["Charges from +3 to −1 were calculated, in a supercell of 90 atoms whose images lie 10.4 Å apart. There, at one mean-value k-point, away from Γ, VASP relaxed 15 defect structures with PBEsol, and then, with r²SCAN+rVV10, the best at each charge that the defect held. A relaxation stops, often at its first step in the second functional, once it is predicted to gain under 4 meV more in the first or 8 meV in the second, and that gain is counted. One that runs out of steps may have up to 50 meV left. The size correction (after Kumagai and Oba) uses a static permittivity of 10.9 to 17.9 by axis.", "Where Cu has a partly filled d or f shell, its levels are less sure, since r²SCAN misplaces such a shell.", "The remaining notes are on the crystal's structure and ground state.", "The gap of a halide in r²SCAN+rVV10 is typically 25 to 35% too narrow, by our tests."], "values": {"host_band_gap_eV": 6.24, "stable_charges": [3, 2, 1, -1], "further_charges_may_be_stable": true, "transition_levels": [{"charges": "+3/+2", "above_valence_band_eV": 0.51, "below_conduction_band_eV": 5.73}, {"charges": "+2/+1", "above_valence_band_eV": 1.59, "below_conduction_band_eV": 4.66}, {"charges": "+1/-1", "above_valence_band_eV": 4.32, "below_conduction_band_eV": 1.92}], "formation_energy_with_fermi_level_at_valence_band_top_eV": {"+3": -3.36, "+2": -2.85, "+1": -1.26, "0": 3.45, "-1": 7.38}, "formation_energy_with_fermi_level_in_mid_gap_eV": 1.86, "growth_for_these_energies": {"favours_the_defect": "most", "chemical_potentials_from_elements_at_0_K_eV": {"Cu": 0.0}, "in_equilibrium_with": ["elemental Cu"]}, "unpaired_electrons": {"+3": 2, "+2": 1, "+1": 0, "-1": 0}, "capture_of_a_carrier": {"charge_before": -1, "captures": "hole", "zero_phonon_line_eV": 3.93, "relaxation_energy_eV": 1.36, "mean_phonon_energy_meV": 43, "huang_rhys_factor": null, "classical_barrier_to_nonradiative_capture_eV": null, "emission_peak_if_radiative_eV": 2.57, "emission_width_at_300_K_eV": 0.69}}, "structure": {"cell": {"a": 4.697, "b": 6.998, "c": 7.218, "alpha": 105.32, "beta": 103.42, "gamma": 90.5}, "sites": [["Sn", "1a", 0, 0, 0], ["Sn", "1a", 0.3491, 0.6933, 0.597], ["P", "1a", 0.5954, 0.5394, 0.0864], ["P", "1a", 0.887, 0.158, 0.5167], ["F", "1a", 0.0279, 0.9495, 0.4279], ["F", "1a", 0.0847, 0.1621, 0.7375], ["F", "1a", 0.1533, 0.2774, 0.4795], ["F", "1a", 0.3365, 0.4197, 0.1269], ["F", "1a", 0.3923, 0.5331, 0.8649], ["F", "1a", 0.4656, 0.7466, 0.1751], ["F", "1a", 0.5396, 0.9243, 0.868], ["F", "1a", 0.627, 0.0338, 0.5547], ["F", "1a", 0.6955, 0.1438, 0.2962], ["F", "1a", 0.7233, 0.3342, 0.9894], ["F", "1a", 0.7583, 0.3624, 0.6064], ["F", "1a", 0.8007, 0.5497, 0.301], ["F", "1a", 0.8573, 0.6612, 0.0399], ["F", "1a", 0.986, 0.7701, 0.7274]], "relaxed_in": "r²SCAN+rVV10", "starting_structure": "a guess, made by putting other elements into another crystal's structure, and relaxing or resizing it with learned potentials"}, "ground_state": {"method": "r²SCAN+rVV10", "program": "our DFT code", "energy_above_hull_meV_per_atom": 0, "magnetic_order": "none"}, "notes_on_the_results": {"notes": ["Aligned by the mean electrostatic potential, HSE06's valence-band top lies 0.47 eV below r²SCAN+rVV10's, and its conduction-band bottom 0.40 eV above r²SCAN+rVV10's, whose gap is 5.38 eV with the supercell's settings. These values leave out spin–orbit coupling, which narrows the ground state's gap by 0.05 eV. Unless it is said below, a deep level stays put while those edges move, so its depth changes by that edge's shift.", "The formation energies and levels are from single points in our DFT code with r²SCAN+rVV10, at the same k-point, on the structures that VASP relaxed: the perfect cell's and the defect's at charges of +3, +2, +1, 0 and −1. The elements' energies are our DFT code's too, as the chemical potentials are. The structures, the spins, the orbitals that decide which states count and the relaxation that follows a capture are VASP's. So are r²SCAN's own gap and band edges above, and the energy by which the perfect crystal traps a carrier, which therefore compares only roughly with the energies here.", "The level (+1/−1) takes more than one electron at once (negative U), and there the charge 0 lies 0.39 eV higher.", "At a charge of +1, it has 5 F at 2.07 to 2.36 Å and 1 Sn at 2.39 Å. At a charge of +2, with one unpaired electron and 78% of the atoms' spin on one Cu, it has 5 F at 1.86 to 2.16 Å. At a charge of +3, with two unpaired electrons and 69% of the atoms' spin on one Cu and one Sn, it has 5 F at 1.86 to 2.19 Å. At a charge of −1, it has 3 F at 2.04 to 2.43 Å and 1 Sn at 2.35 Å, and one F atom has moved 1.0 Å away from it.", "At a charge of −1 the defect can capture a hole from the valence-band top, which frees 3.93 eV. The atoms then move, by 7.1 amu^½ Å in mass-weighted distance, and give 1.36 eV to phonons, so the emission peaks at 2.57 eV. Of that relaxation, 0.56 eV is the correction for the cell's size, mostly for the ions' polarisation beyond it. The motion and its forces are only those within the cell. By the forces that set off that motion, the phonons' mean energy is 43 meV. That makes the band 0.57 eV wide at half its height in the cold, and 0.69 eV at 300 K. The classical barrier to capture and the Huang–Rhys factor are too sensitive to the small forces that were left on the initial structure to be given. Any error in HSE06's gap passes into these energies. This capture is at the level (0/−1), 3.93 eV above the valence-band top and 2.32 eV below the conduction-band bottom. That isn't among the levels above, since the state at a charge of 0 misses being stable by 0.39 eV where it comes nearest. In that state, with one unpaired electron and 61% of the atoms' spin on one Sn and one Cu, it has 3 F at 2.06 to 2.26 Å and 1 Sn at 2.41 Å, and one F atom has moved 0.9 Å away from it. Stiff modes rule the phonons' mean energy, so a Huang–Rhys factor made from it would be a lower bound. This isn't the light of a transition within Cu's own d or f shells, which wasn't calculated. The hole is taken from its band's edge, though by this method it first traps itself in this crystal, by 1.52 eV, which would lower the zero-phonon line by as much. In our tests in GaN, this method's emission peaks were 0.15 to 0.9 eV too low.", "With the Fermi level less than 1.43 eV above the valence-band top its energy is below zero, so it would form until it had pushed the Fermi level back.", "By this method, the last hole at a charge of +3 and +2 is bound hardly more deeply, if at all, than one that traps itself in the perfect crystal, which gains 1.52 eV with its self-interaction avoided. So it may belong or pass to the host, and those charges may not be stable. No charge more positive than +3 was calculated, though it may reach one, so a level may be missing, and the formation energy too high. Each charge's spin was chosen at a k-point that splits degenerate levels, and in PBEsol unless another came close there, so a higher one may be the true one. Only its likeliest places were calculated, so a lower one may have been missed. Only the nearest neighbours are listed, so longer bonds may be left out. HSE06 often makes so wide a gap too narrow, by a few tenths of an eV or, in the widest, by over 2 eV, so levels may lie further from one edge or both than is given, and one just inside the true gap may be missed. The edges' error also passes into the formation energies of charged states, and of those with a shallow or localised carrier."]}, "run_times": {"this_property": ["Our DFT code, r²SCAN single point (18 atoms, 45 k-points): 16 s on 4 vCPUs (AMD EPYC).", "Our DFT code, r²SCAN single point (18 atoms, 200 k-points): 14 s on 16 vCPUs (AMD EPYC).", "Our DFT code, r²SCAN single point with band energies, 3 runs (18 atoms, 45 k-points): from 6 s (bands at 30 k-points) to 20 s (bands at 170 k-points) on 16 vCPUs, summing to 37 s.", "Our DFT code, HSE06 single point with band energies (18 atoms, 36 k-points, bands at 2 k-points): 2.1 min on 16 vCPUs (Intel Xeon).", "Our DFT code, r²SCAN single point with band energies (18 atoms, 96 k-points, bands at 4 k-points): 6 s on 16 vCPUs (AMD EPYC).", "Our DFT code, r²SCAN DFPT Γ-point phonons, permittivity and Born charges with their ground state (18 atoms, 45 k-points, further k-points of its own for the field's response): 96 s on 16 vCPUs (Intel Xeon).", "pydefect, finite-size charge corrections, 18 runs: 2 to 4 s each on 4 vCPUs, summing to 52 s.", "Our DFT code, r²SCAN+rVV10 single point, 6 runs (1 k-point): from 35 s (90 atoms) to 2.6 min (91 atoms, spin-polarised) on 4 vCPUs (Intel Xeon), summing to 9.7 min.", "Our DFT code, r²SCAN+rVV10 single point with band energies (18 atoms, 96 k-points, bands at 4 k-points): 56 s on 4 vCPUs (Intel Xeon).", "Its runs, timed or not, include those on the perfect crystal, and any on an element, but not those behind its hull of competing phases."]}}